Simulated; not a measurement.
{"formula": "Cr2Ni9Pd", "space_group": "P4/mmm", "property": "magnetocrystalline anisotropy and orbital moments", "method": {"name": "r²SCAN with spin–orbit coupling, in the projected form, by second variation, summed by tetrahedra", "program": "dft", "known_error": "On 20 ferromagnetic metals in our tests, given their measured structures and orders, it had the measured easy direction for 16 and the anisotropy constant within a factor of two for 10, but another order can reverse its sign. r²SCAN has no unique form for spins that can tilt. On 60 random magnets with small cells, in the DFT code but with smearing, older PAW data and coarser k-meshes, the spin–orbit part in its multicollinear form, which we trust less, differed from the projected form's by a median of 21%, and had the other sign for 6. In the projected form, second variation came within 10% of self-consistent runs for 56 of the 58 of those that had both."}, "notes": ["The anisotropy is for 0 K, and includes the dipolar energy. We haven't tested the orbital moments against measurements.", "The remaining notes are on the crystal's structure and ground state.", "r²SCAN puts the magnetic metals Cr, Fe and Co too low in energy beside many of their compounds, so one that has been made can seem unstable, most of all where that element is among its competing phases.", "r²SCAN can give a metal moments that are too large, or that the real one lacks, and can choose the wrong order."], "caution": "The crystal's structure or ground state is in some doubt; see the notes after the results.", "structure": {"cell": {"a": 3.562, "c": 10.704}, "sites": [["Cr", "2g", 0, 0, 0.3352], ["Ni", "1c", 0.5, 0.5, 0], ["Ni", "2e", 0, 0.5, 0.5], ["Ni", "2h", 0.5, 0.5, 0.3362], ["Ni", "4i", 0, 0.5, 0.172], ["Pd", "1a", 0, 0, 0]], "relaxed_in": "r²SCAN", "starting_structure": "a calculated one from the Alexandria database"}, "values": {"anisotropy_constant_MJ_per_m3": -0.074, "anisotropy_energy_meV_per_magnetic_atom": -0.009, "easy_plane_at_right_angles_to": "c", "direction_is_clear_of_the_k_point_error": true, "field_that_turns_it_out_of_the_plane_T": 0.49, "spin_magnetisation_T": 0.38, "orbital_moments_μB": {"spins along c": {"Cr": 0.005, "Ni1": 0.048, "Ni2": 0.014, "Ni3": 0.02, "Ni4": 0.042, "Pd": 0.029}, "spins along a": {"Cr": 0.006, "Ni1": 0.059, "Ni2": 0.013, "Ni3": 0.024, "Ni4": 0.04, "Pd": 0.028}}}, "ground_state": {"method": "r²SCAN", "program": "dft", "energy_above_hull_meV_per_atom": 65, "magnetic_order": "ferrimagnetic", "kind_of_order_is_decided_in_this_method": false}, "notes_on_the_results": {"notes": ["In the calculated order, spins are opposed in half of the Cr–Ni4 pairs at 2.49 Å and in none of the Ni4–Ni4 pairs at 2.52 Å. An element's sites are numbered as they come in the structure. The real crystal's pattern can be another.", "Spin–orbit coupling is added to the collinear state by second variation. In r²SCAN the spin moments within atomic spheres are Cr 2.71 and −2.76; Ni1 0.80; Ni2 0.25; Ni3 0.42; Ni4 0.64; Pd 0.28 μB. The magnetic atoms are taken to be those of Cr, Ni1 and Ni4.", "The spins lie in the plane at right angles to c. Along c they cost 0.0090 meV per magnetic atom more, so K = −0.074 MJ/m³, to within about 0.034 from the k-points and how they are summed.", "In meV per magnetic atom, the energy along a less that along c is made of −0.0068 from spin–orbit coupling in second variation with smearing, −0.0037 from removing the smearing and +0.0015 from the dipolar fields between the atoms (without a sample's shape). Half the change in each element's spin–orbit energy is Cr −0.0001, Ni −0.0052, Pd −0.0024. That splits what two elements cause together equally between them, and would add up to the first part if second order were exact. The shares leave out what removing the smearing adds, so they are at best a rough guide to which element causes the anisotropy.", "Orbital moments are means over a site's atoms, projected on orthogonalised (Löwdin) atomic orbitals, in second variation, and positive where parallel to the atom's spin.", "As a magnet it has no easy axis, and so no magnetic hardness.", "The dipolar part is summed over the spin density of the run without spin–orbit coupling. It leaves out each atom's field on itself, taking an atom to be all the points that lie nearest to it. With touching spheres as the atoms, it would be +0.0014 meV per magnetic atom, in place of +0.0015.", "In its projected form, r²SCAN sees the spin density only along the direction that is being tested, so a tilt of the spins away from that direction has no exchange field.", "The finest k-mesh has 1,152 points. The directions' energies are summed on it by tetrahedra, which have no smearing but converge more slowly with the k-mesh. The density, the spin and orbital moments and the elements' shares have a Gaussian smearing of 0.1 eV. The PAW data and the cutoff, of 528 eV, are the defaults of the DFT code.", "The remaining notes are on the crystal's structure and ground state.", "The magnetic order is undecided, since the lowest states are too close to rank with confidence.", "In its magnetic order, a distortion shifts atoms by up to 0.04 Å, which is averaged out in the structure that is given."]}, "run_times": {"this_property": ["r²SCAN single point (24 atoms, 144 k-points, spin-polarised): 50 s on 8 vCPUs (Intel Xeon).", "NumPy and SciPy, dipolar sum over the spin density: 14 s on 8 vCPUs (Intel Xeon).", "r²SCAN single point with force-theorem magnetic anisotropy, continued from the converged state (24 atoms, 144 k-points, 1,152-point k-mesh for the non-self-consistent bands, spin-polarised): 8.3 min on 8 vCPUs (Intel Xeon).", "Together these used 75 vCPU-minutes."]}}